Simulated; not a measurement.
{"step": "SiHI2* → SiI2* + H*", "covered_by": "F*, 20 in the cell, or 14.8 a nm²", "face": "Mo₃Si(110)", "about": "Part of a network of reactions for the thermal atomic layer deposition of Mo3Si on itself. The slab was cut from the crystal at rev-vdW-DF2's lattice (a = 4.891 Å), and is 6.7 Å thick, with its lowest 44% of atoms held and Si outermost. In rev-vdW-DF2 it had the lowest surface energy of 15 endings of 5 low-index faces that aren't polar, each in its smallest cell, at chemical potentials midway between those of the film's equilibria with its two neighbouring solids. In rev-vdW-DF2's tests of this slab with Cl, CO and an adatom, a finer k-mesh than the energies' moved an energy of adsorption by up to 0.008 eV (0.5%), a wider cell (where the site was the same) by 0.005 eV (0.3%), and more held layers by 0.05 eV (3.1%), where the percentages are of those energies' mean size.", "method": "Plane-wave PAW DFT in our DFT code. rev-vdW-DF2 made the structures and vibrations, from starts that learned potentials proposed, and r²SCAN+rVV10, optB88-vdW and RPBE are single points on those structures. optB88-vdW is close kin to rev-vdW-DF2, so their agreement shows little. RPBE has no dispersion, so it binds large fragments too weakly, to the slab and to each other. A star marks what is adsorbed. Energies are electronic, with no zero-point energy unless they say so. PET-MAD ran with D3 dispersion. The slab is Mo48Si24, with its lowest 32 atoms held, in a cell of 1.35 nm² by 25 Å, with a dipole correction. Its k-mesh is 2×2 shifted for structures and 3×3 shifted for energies, which are extrapolated from a Gaussian smearing of 0.2 eV. Each energy had a search for lower electronic states. rev-vdW-DF2's also tested for a magnet, and the other methods have spin only where it found one. In a bond or a structure the slab's atoms are marked (s) and the layer's (l), and z is from the slab's highest atom under the layer alone. Atoms count as bonded within 1.22 times the sum of their covalent radii plus 0.1 Å, and hollows of different stacking aren't told apart. Wavenumbers are with the slab held still, so by the reduced mass the stretch of a bond to one of its atoms is too low, by up to about half where that atom is much the lighter. The layer is held still too, so the stretch of a heavy atom's bond to one of its light atoms can be several times too low. The layer's copies are spectators, and whatever the equation names is added to them. Every structure has that same count, which stay whole on the slab but are arranged anew, and its energy is taken against the layer alone, as its own search arranged it, which needn't be the lowest way. What is added can squeeze the spectators into the rest of a small cell, which can cost more than on a wide face at this coverage. Only a metal atom that is added, bare or in a complex, may bond to spectators, and not if one of its ligands is their like. Any other bond to one counts as another species, and so as another step. Whether such a layer would form, or last at a process's temperature, isn't tested here. Each reactant and product is at its lowest found, in a cell of its own with the whole layer.", "the_layer_alone_in_rev-vdW-DF2": {"copies_by_their_bonds": {"F to 1 Mo and 1 Si": 13, "F to 1 Si": 7}, "it_rebuilds_the_face": "It moves atoms of the slab by up to about 1.2 Å."}, "search": "The learned potential PET-MAD began 18 scans and 40 guesses with the bonds half made, tried tops in 64 further arrangements of the spectators, and refined the lowest. DFT tried 3 of its lowest paths, and a lower one may exist. Moves between sites, of the spectators too, are taken to be faster than the step.", "known_errors": ["Against 15 barriers of small molecules on Ru, Rh, Ir and NiAl, derived from measurements (three are those of functionals that match molecular beams, one of them RPBE), the mean absolute error was 0.41 eV (46% of the mean size) in rev-vdW-DF2, 0.50 (55%) in r²SCAN+rVV10, 0.35 (39%) in optB88-vdW and 0.16 (18%) in RPBE. On average rev-vdW-DF2 put the 7 from the gas 0.56 eV (77%) too low, the 5 splittings on the surface 0.29 eV (31%) too low and the 3 recombinations 0.28 eV (22%) too high. In rev-vdW-DF2, 29 differences between them of over 0.2 eV (0.87 on average) were 58% off, and 86% had the right sign. So rev-vdW-DF2 missed our pass mark (0.2 eV and 25%, with differences under 50% off and 85% right in sign). RPBE met it. Trends between faces are barely tested. No measured case had a halogen, a precursor or a large ligand, or was on Mo or a silicide.", "That check is of clean faces. Among spectators only two values were checked, water's binding among O on Ru and CO's barrier to burning among O on Rh (with 0.44 of a layer, against the measured 0.5), and the mean absolute error was 0.18 eV (20% of the mean size) in rev-vdW-DF2, 0.33 (37%) in r²SCAN+rVV10, 0.18 (21%) in optB88-vdW and 0.27 (30%) in RPBE. These are too few for a pass.", "A lower arrangement may exist. A fragment that is no step's reactant has seldom had such a start.", "Of 161 random states and tops on covered faces, a search twice as long from another seed found one lower by over 0.1 eV for 29 (18%), by 1.12 eV at most, and only a higher one for 25. It found one for 1 of the 2 that had none.", "In 14 random cases with no spin in the narrower cells, VASP's r²SCAN+rVV10 gave the saddles' heights over their two ends within 0.008 eV of this program's on average (1.0% of their mean size), and 0.04 eV at worst."], "outcome": "The top is a saddle that was converged on DFT's forces, with a negative curvature along its mode. DFT relaxations from its two sides gave the structures before and after it. Those could stop at 0.05 eV/Å, so either may be a shelf and no true minimum.", "top_above_the_reactants_eV": {"covered": {"rev-vdW-DF2": 0.42, "r²SCAN+rVV10": 0.4, "optB88-vdW": 0.53, "RPBE": 0.72, "range": "0.32 eV, 62% of their mean size (0.13 eV without RPBE)"}, "clean": {"rev-vdW-DF2": 0.62, "r²SCAN+rVV10": 0.54, "optB88-vdW": 0.69, "RPBE": 0.47}}, "top_above_the_products_eV": {"covered": {"rev-vdW-DF2": 0.86, "r²SCAN+rVV10": 0.69, "optB88-vdW": 0.89, "RPBE": 1.14, "range": "0.45 eV, 50% of their mean size (0.20 eV without RPBE)"}, "clean": {"rev-vdW-DF2": 0.44, "r²SCAN+rVV10": 0.28, "optB88-vdW": 0.41, "RPBE": 0.14}}, "reaction_energy_eV": {"covered": {"rev-vdW-DF2": -0.44, "r²SCAN+rVV10": -0.29, "optB88-vdW": -0.36, "RPBE": -0.42, "range": "0.15 eV, 40% of their mean size (0.15 eV without RPBE)", "signs": "agree"}, "clean": {"rev-vdW-DF2": 0.18, "r²SCAN+rVV10": 0.27, "optB88-vdW": 0.28, "RPBE": 0.33}}, "rise_of_the_top_from_the_clean_face_eV": {"r²SCAN+rVV10": 1.47, "optB88-vdW": 1.48, "RPBE": 2.36, "signs": "agree"}, "rates": {"about": "By transition-state theory, at kT/h over the highest in free energy of the top and the two sides, with no tunnelling, diffusion or count of equivalent paths. Where two fragments meet, a constant is per site, and is to be multiplied by both coverages. The adsorbate's atoms vibrate harmonically on a rigid slab, with imaginary modes and those under 50 cm⁻¹ raised to that, which understates the entropy of what is loosely bound. They leave out the layer's own vibrations and the entropy of its arrangements.", "°C": [200, 300, 400], "forward": {"rev-vdW-DF2_zero_point_change_to_the_top_eV": -0.07, "rev-vdW-DF2_prefactor_over_the_top_at_300_°C_per_s": "3.3e+12", "log10_rate_constant_per_s": {"rev-vdW-DF2": [8.8, 9.5, 10.0], "r²SCAN+rVV10": [8.9, 9.6, 10.1], "optB88-vdW": [7.5, 8.4, 9.1], "RPBE": [5.6, 6.8, 7.7], "range": [3.3, 2.8, 2.4], "range_without_RPBE": [1.4, 1.2, 1.0]}}, "backward": {"rev-vdW-DF2_zero_point_change_to_the_top_eV": -0.02, "rev-vdW-DF2_prefactor_over_the_top_at_300_°C_per_s": "2.6e+12", "log10_rate_constant_per_s": {"rev-vdW-DF2": [3.5, 5.1, 6.2], "r²SCAN+rVV10": [5.3, 6.6, 7.5], "optB88-vdW": [3.1, 4.7, 5.9], "RPBE": [0.4, 2.6, 4.0], "range": [4.9, 4.0, 3.5], "range_without_RPBE": [2.2, 1.9, 1.6]}}}, "in_rev-vdW-DF2": {"apart": {"SiHI2*": "Si to 1 Si", "H*": "H to 2 Mo", "SiI2*": "Si to 1 Mo and 1 Si"}, "along_the_path": {"before": {"eV_against_the_top_on_the_structures_mesh": -0.12, "parting_Si2–H3_Å": 1.66, "bonded": "Si to 2 Mo and 2 Si; H to 1 Mo; I to 1 Si"}, "top": {"eV_against_the_top_on_the_structures_mesh": 0.0, "parting_Si2–H3_Å": 2.14, "bonded": "Si to 2 Mo and 2 Si; H to 1 Mo and 1 Si; I to 1 Si"}, "after": {"eV_against_the_top_on_the_structures_mesh": 0.0, "parting_Si2–H3_Å": 2.29, "bonded": "Si to 2 Mo and 2 Si; H to 1 Mo and 1 Si; I to 1 Si"}}, "at_the_top": {"bonds_to_the_slab_Å": {"Si2–Mo(s)": [2.54, 2.63], "Si2–Si(s)": [2.55, 2.76], "H3–Mo(s)": [1.78], "H3–Si(s)": [1.9], "I4–Si(s)": [2.78]}, "own_bonds_Å": {"I1–Si2": 2.48, "Si2–I4": 2.63}, "bader_charge_e": -0.19, "bader_charges_e": {"I1": -0.28, "Si2": 0.62, "H3": -0.33, "I4": -0.2}, "work_function_eV": {"the_layer_alone": 6.29, "with_it": 5.82}, "wavenumbers_cm-1": "198i 27 51 73 90 92 118 204 275 402 614 1695", "to_the_nearest_spectators_Å": ["H3–F(l) 2.41", "H3–F(l) 2.67", "I4–F(l) 2.97"], "structure_Å": "I1 0.00 0.00 3.03; Si2 -1.21 0.06 0.87; H3 -2.07 1.97 0.42; I4 -3.48 -0.64 2.01; Mo(s) -0.59 -1.38 -1.24; Mo(s) -1.49 1.51 -1.20; Si(s) -3.03 -0.74 -0.73; Si(s) 0.96 0.76 -0.66; Si(s) -2.53 3.65 -0.33; F(l) -1.94 4.30 1.03; F(l) -4.11 3.69 0.26; F(l) -5.22 1.30 0.58"}}, "doubts": ["Some of these results are doubtful; see the notes after them."], "notes_on_the_results": {"doubts": ["SiHI2*, with the layer, moves an atom of the slab by about 1.19 Å, so it doesn't simply lie on the face as that was cut.", "In rev-vdW-DF2 1 of 5 starts of SiHI2* on the clean face didn't stay as they were. The lowest of those became SiI2* + H*, 0.47 eV above the given state, which may be short-lived.", "H*, with the layer, moves an atom of the slab by about 1.16 Å, so it doesn't simply lie on the face as that was cut.", "SiI2*, with the layer, moves an atom of the slab by about 1.3 Å, so it doesn't simply lie on the face as that was cut.", "In rev-vdW-DF2 1 of 5 starts of SiI2* on the clean face didn't stay as they were. The lowest of those became 2 I* + Si*, 0.32 eV below the given state, which may be short-lived.", "The top, with the layer, moves an atom of the slab by about 1.28 Å, so it doesn't simply lie on the face as that was cut."]}, "run_times": ["a search for a fragment's layers with the learned potential PET-MAD (104 atoms): 5,550 s on 16 vCPUs (AMD EPYC).", "anneals by molecular dynamics, and relaxations with a learned potential, and not DFT (92 atoms): 136 s on one shared H100.", "relaxations with a learned potential, and not DFT (92 atoms): 2 s on one shared H100.", "rev-vdW-DF2 relaxation of a slab in our DFT code, 5 runs (92 atoms): 102 to 491 s each on 16 vCPUs (AMD EPYC, Intel Xeon).", "rev-vdW-DF2 single point on a slab in our DFT code, with a search for lower electronic states, 4 runs (92 to 96 atoms): 50 to 447 s each on 16 vCPUs (AMD EPYC, Intel Xeon).", "a search for a fragment's poses with the learned potential PET-MAD (76 atoms): 358 s on 16 vCPUs (AMD EPYC).", "a search for a step's saddles with the learned potential PET-MAD, 2 runs (76 to 96 atoms): 1,033 to 2,706 s each on 16 vCPUs (AMD EPYC).", "a search for a fragment's poses among spectators with the learned potential PET-MAD (96 atoms): 1,479 s on 16 vCPUs (AMD EPYC).", "rev-vdW-DF2 search for a saddle and its ends in our DFT code, with the learned potential PET-MAD choosing the steps (96 atoms): 1,003 s on 16 vCPUs (AMD EPYC).", "r²SCAN+rVV10 single point on a slab in our DFT code, with a search for lower electronic states, 2 runs (92 to 96 atoms): 194 to 309 s each on 16 vCPUs (AMD EPYC, Intel Xeon).", "optB88-vdW single point on a slab in our DFT code, with a search for lower electronic states, 2 runs (92 to 96 atoms): 68 to 208 s each on 16 vCPUs (AMD EPYC, Intel Xeon).", "RPBE single point on a slab in our DFT code, with a search for lower electronic states, 2 runs (92 to 96 atoms): 62 to 86 s each on 16 vCPUs (AMD EPYC, Intel Xeon).", "rev-vdW-DF2 force constants of an adsorbate by finite differences in our DFT code (96 atoms): 722 s on 16 vCPUs (Intel Xeon)."]}